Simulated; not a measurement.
{"material": "ScB2", "space_group": "P6/mmm (191)", "method": "Plane-wave PAW DFT in our DFT code, on a perfect, fully ordered crystal, which may really be disordered, or stable only at another pressure or temperature. The main method, r²SCAN, relaxed it at 0 K within its space group, and searched its primitive cell for a lower electronic or magnetic state. Its Fermi surface is in r²SCAN, PBEsol, LAK (the meta-GGA of Lebeda, Aschebrock and Kümmel) and HSE06, all from that structure and any moments, with no further search. Spin–orbit coupling is left out unless it's named. The interpolated bands were cut into sheets at a row of energies, for a thermal mean at 295 K, and Chambers's formula was summed over the electrons' semiclassical orbits on them, without magnetic breakdown. Except in any section on phonons, the scattering isn't calculated. Every state is assumed to have either the same mean free path λ or the same relaxation time, whose size then cancels from the weak-field Hall coefficient.", "definitions": "The Hall tensor R is that of E = (R B) × J, and is negative for electrons. Its mean is a third of its trace. The Hall density is 1/|eR|, from that mean, and counts the carriers only for a single round pocket. ρλ is the resistivity times an equal path, and its mean is that of the mean conductivity. The Hall mobility is the size of the mean R over the mean resistivity, so in an anisotropic metal it mixes directions. It's left out where the anisotropy is extreme, or puts it above the mobility for every choice of axes. The ballistic conductance is per area of the named plane. x lies along a, y in the plane of a and b, and z at right angles to both.", "tests": "Our tests, as shares of a Hall tensor's largest component (or of 0.5e-10 m³/C, if that is more), for assumed scattering: in the main method, finer meshes and sheets moved about 4,000 metals' tensors at 0 K by a median 0.3%, about one in 100 by over 10%, and the worst by 56%. Our own sum over the triangles stands in for the orbits where the usual sheets failed, where ρλ differs over tenfold between directions, or where the tensors at 0 and 295 K lie very far apart. In PBEsol, VASP with BoltzTraP2 repeated 131 cells of up to 8 atoms within a median 2.5% for equal paths and 5% for equal times, though a tenth were over about 20% off, and the worst 73%. The finer settings moved the mean transverse magnetoresistance at 100 T nm by a median 0.3% of itself and up to 20%, where it's over 0.001%. HSE06's k-mesh is twice as coarse as the others', and neither it nor the phonons' meshes were tested.", "lab_check": "Our Hall coefficients missed their lab check, which was fixed beforehand for equal paths. In 15 nonmagnetic compounds at room temperature, two of them silicides and none an aluminide, the main method's differed from the measured ones by a median 59%, with one sign wrong, and 5 of 14 elements' signs were wrong too. For equal times the compounds' differed by 57%, with no sign wrong. With the phonons' own scattering they differed by 39%, with no sign wrong, in the 14 that gave a value. Most of the measurements are of films or were read off figures, and three doubtful ones were left out. Other studies of three of our worst misses, which we looked for only afterwards, differ from those used by up to tenfold and lie nearer to ours, so these figures may overstate our errors up to twofold.", "series": ["Crystals in P6/mmm with 2 B and 1 X in the primitive cell: Hall coefficients"], "doubts": ["Some of these results are doubtful; see the notes after them."], "with_the_phonons'_scattering": {"method": "The linearised Boltzmann equation was solved at 295 K, at each functional's own 0 K lattice and without spin–orbit coupling, with harmonic phonons and their couplings from density-functional perturbation theory. It leaves out thermal expansion, anharmonicity, defects and all other scattering. The mean free path is ρλ over the resistivity, averaged over three axes.", "by_method": {"r²SCAN": {"Hall_coefficient_1e-10_m3_C": {"field along a": 1.11, "field along c": -0.563, "mean": 0.551}, "resistivity_uohm_cm": {"along a": 8.17, "along c": 9.03, "mean": 8.44}, "mean_free_path_nm": 12.6, "Hall_mobility_cm2_V_s": 6.5, "cell_lengths_A": [3.142, 3.142, 3.526]}, "PBEsol": {"Hall_coefficient_1e-10_m3_C": {"field along a": 0.722, "field along c": -0.159, "mean": 0.428}, "resistivity_uohm_cm": {"along a": 7.06, "along c": 8.19, "mean": 7.4}, "mean_free_path_nm": 13.1, "Hall_mobility_cm2_V_s": 5.8, "cell_lengths_A": [3.125, 3.125, 3.486]}, "RPBE": {"Hall_coefficient_1e-10_m3_C": {"field along a": 0.772, "field along c": -0.291, "mean": 0.418}, "resistivity_uohm_cm": {"along a": 8.12, "along c": 9.14, "mean": 8.43}, "mean_free_path_nm": 12.1, "Hall_mobility_cm2_V_s": 5.0, "cell_lengths_A": [3.162, 3.162, 3.553]}}, "the_resistivity's_lab_check": "This method missed its lab check. At room temperature the main method differed from the measured phonon-limited resistivities of 10 compounds by a factor of 1.6 on average (7 too low). Studies of one compound can differ by 70%. It differed from 16 less certain values, most of which include defects' resistance, by a factor of 1.9 on average (15 too low)."}, "Hall_coefficient_at_295_K_for_assumed_scattering_1e-10_m3_C": {"r²SCAN": {"equal_mean_free_paths": {"field along a": 0.429, "field along c": -0.503, "mean": 0.118}, "equal_relaxation_times": {"field along a": 1.04, "field along c": 0.507, "mean": 0.86}}, "PBEsol": {"equal_mean_free_paths": {"field along a": 0.093, "field along c": 0.096, "mean": 0.094}, "equal_relaxation_times": {"field along a": 0.859, "field along c": 0.728, "mean": 0.815}}, "LAK": {"equal_mean_free_paths": {"field along a": 0.352, "field along c": -0.671, "mean": 0.011}, "equal_relaxation_times": {"field along a": 0.922, "field along c": 0.218, "mean": 0.687}}, "HSE06": {"equal_mean_free_paths": {"field along a": 0.459, "field along c": -1.08, "mean": -0.053}, "equal_relaxation_times": {"field along a": 0.88, "field along c": -0.13, "mean": 0.543}}}, "its_mean_for_equal_paths": {"sign": "The methods disagree on its sign.", "range_across_methods_1e-10_m3_C": 0.171, "as_percent_of_their_mean_size": 250.0, "equal_times_give_the_opposite_sign_in": ["HSE06"]}, "from_that_mean": {"r²SCAN": {"sign": "as of holes", "Hall_density_1e22_per_cm3": 52.8, "Hall_density_per_atom": 5.31, "Hall_mobility_for_each_nm_of_path_cm2_V_s": 0.112}, "PBEsol": {"sign": "as of holes", "Hall_density_1e22_per_cm3": 66.5, "Hall_density_per_atom": 6.68, "Hall_mobility_for_each_nm_of_path_cm2_V_s": 0.0957}}, "by_band_in_r²SCAN_for_equal_paths": {"about": "The bands near the Fermi level, upwards in energy, but for those with next to no part. Two that a screw axis sticks together on a face of the zone count as one.", "bands": [{"percent_of_the_conductivity": 2.1, "part_of_the_mean_Hall_coefficient_1e-10_m3_C": 0.221}, {"percent_of_the_conductivity": 2.6, "part_of_the_mean_Hall_coefficient_1e-10_m3_C": 0.244}, {"percent_of_the_conductivity": 95.3, "part_of_the_mean_Hall_coefficient_1e-10_m3_C": -0.347}]}, "magnetoresistance": {"about": "The rise of the resistivity in a field, in % and to no finer than 0.001, for equal paths. It depends only on the field times the path. A mean is over fields and currents along x, y and z. These values have no lab check.", "transverse_mean": {"r²SCAN": {"100 T nm": 0.32, "1000 T nm": 17.0}, "PBEsol": {"100 T nm": 0.32, "1000 T nm": 17.0}, "LAK": {"100 T nm": 0.33, "1000 T nm": 17.0}, "HSE06": {"100 T nm": 0.31, "1000 T nm": 15.0}}, "longitudinal_mean": {"r²SCAN": {"100 T nm": 0.1, "1000 T nm": 6.4}, "PBEsol": {"100 T nm": 0.15, "1000 T nm": 8.2}, "LAK": {"100 T nm": 0.1, "1000 T nm": 6.4}, "HSE06": {"100 T nm": 0.089, "1000 T nm": 5.9}}, "in_r²SCAN_at_100_T_nm": {"field along x": {"current along x": 0.11, "current along y": 0.19, "current along z": 0.3}, "field along y": {"current along x": 0.19, "current along y": 0.11, "current along z": 0.3}, "field along z": {"current along x": 0.48, "current along y": 0.48, "current along z": 0.09}}}, "Fermi_surface": {"r²SCAN": {"rho_lambda_1e-16_ohm_m2": {"along a": 9.97, "along c": 12.1, "mean": 10.6}, "mean_speed_1e5_m_s": 6.71, "ballistic_conductance_1e15_S_m2": {"(0001)": 0.643, "(10-10)": 0.732, "(11-20)": 0.728, "(10-11)": 0.709}}, "PBEsol": {"rho_lambda_1e-16_ohm_m2": {"along a": 9.28, "along c": 11.1, "mean": 9.81}, "mean_speed_1e5_m_s": 6.28, "ballistic_conductance_1e15_S_m2": {"(0001)": 0.689, "(10-10)": 0.785, "(11-20)": 0.781, "(10-11)": 0.767}}, "LAK": {"rho_lambda_1e-16_ohm_m2": {"along a": 10.2, "along c": 12.0, "mean": 10.8}, "mean_speed_1e5_m_s": 6.85, "ballistic_conductance_1e15_S_m2": {"(0001)": 0.641, "(10-10)": 0.717, "(11-20)": 0.713, "(10-11)": 0.697}}, "HSE06": {"rho_lambda_1e-16_ohm_m2": {"along a": 11.0, "along c": 12.6, "mean": 11.5}, "mean_speed_1e5_m_s": 7.81, "ballistic_conductance_1e15_S_m2": {"(0001)": 0.618, "(10-10)": 0.671, "(11-20)": 0.666, "(10-11)": 0.652}}}, "at_0_K": {"Hall_coefficient_1e-10_m3_C": {"r²SCAN": {"equal_mean_free_paths": {"field along a": 0.466, "field along c": -0.55, "mean": 0.128}, "equal_relaxation_times": {"field along a": 1.04, "field along c": 0.491, "mean": 0.857}}}, "largest_change_of_a_component_with_finer_meshes_and_sheets_in_r²SCAN": {"equal_mean_free_paths": {"1e-10_m3_C": 0.002, "percent_of_the_largest_component": 0.3}, "equal_relaxation_times": {"1e-10_m3_C": 0.003, "percent_of_the_largest_component": 0.3}}}, "copper_calculated_likewise": {"Hall_coefficient_at_295_K_1e-10_m3_C": {"with_the_phonons'_scattering": {"r²SCAN": -0.399, "PBEsol": -0.389, "RPBE": -0.477}, "equal_mean_free_paths": {"r²SCAN": -0.357, "PBEsol": -0.358, "LAK": -0.35, "HSE06": -0.375}, "equal_relaxation_times": {"r²SCAN": -0.452, "PBEsol": -0.453, "LAK": -0.444, "HSE06": -0.472}}, "transverse_magnetoresistance_at_100_T_nm_percent": {"r²SCAN": 0.027, "PBEsol": 0.027, "LAK": 0.027, "HSE06": 0.028}}, "structure_in_r²SCAN": {"conventional_cell": {"lengths_A": [3.1422, 3.1422, 3.5261], "angles_deg": [90.0, 90.0, 120.0]}, "primitive_vectors_A": [[3.1422, 0.0, 0.0], [-1.5711, 2.7212, 0.0], [0.0, 0.0, 3.5261]], "fractional_sites": [["Sc", 0.0, 0.0, 0.0], ["B", 0.3333, 0.6667, 0.5], ["B", 0.6667, 0.3333, 0.5]]}, "notes_on_the_results": {"doubts": ["For a field along at least one axis, the Hall coefficient's sign depends on the scattering.", "In r²SCAN its bands' parts of the mean Hall coefficient for equal paths nearly cancel, so unequal scattering could change even its sign."]}, "run_times": ["r²SCAN relaxation of the crystal, with a search for lower electronic states, in our DFT code (3 atoms): 15 s on 32 vCPUs (AMD EPYC).", "r²SCAN Fermi sheets at 295 K, with their orbits in a magnetic field, in our DFT code (3 atoms): 22 s on 16 vCPUs (AMD EPYC).", "r²SCAN Fermi sheets at 0 K, with their orbits in a magnetic field, in our DFT code, 2 runs (3 atoms): 10 to 25 s each on 16 vCPUs (AMD EPYC, Intel Xeon).", "PBEsol Fermi sheets at 295 K, with their orbits in a magnetic field, in our DFT code (3 atoms): 12 s on 16 vCPUs (AMD EPYC 9R45).", "LAK Fermi sheets at 295 K, with their orbits in a magnetic field, in our DFT code (3 atoms): 16 s on 16 vCPUs (AMD EPYC 9R45).", "HSE06 Fermi sheets at 295 K, with their orbits in a magnetic field, in our DFT code (3 atoms): 16 s on 16 vCPUs (AMD EPYC 9R45).", "r²SCAN phonons and their Hall coefficient, in our DFT code (3 atoms): 304 s on 32 vCPUs (AMD EPYC).", "PBEsol relaxation of the crystal, with a search for lower electronic states, in our DFT code (3 atoms): 20 s on 32 vCPUs (Intel Xeon).", "PBEsol phonons and their Hall coefficient, in our DFT code (3 atoms): 797 s on 32 vCPUs (Intel Xeon).", "RPBE relaxation of the crystal, with a search for lower electronic states, in our DFT code (3 atoms): 66 s on 32 vCPUs (Intel Xeon).", "RPBE phonons and their Hall coefficient, in our DFT code (3 atoms): 389 s on 32 vCPUs (AMD EPYC)."]}